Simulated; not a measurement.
{"formula": "C22H30N4O2", "space_group": "P-1", "property": "orbital make-up of the electronic states", "method": {"name": "r²SCAN+rVV10, with Löwdin's projections of the states", "program": "our DFT code", "known_error": "In our tests on 61 crystals, our DFT code and VASP agreed within 0.05 eV on a centre and 1 point on a share nine times in ten, but another choice of orbitals often changes a share by 10 to 60% of itself, and typically moves a centre by 0.1 eV, or by 0.3 for an early metal's d and 0.7 for a metal's p."}, "notes": ["Our DFT code projects the states on free atoms' orbitals, made orthogonal by Löwdin's method, and our own script averages over energy, so counts and shares are approximate.", "A shell's centre is the mean energy of the middle 80% of its filled states, over all its element's atoms, and its marks are the means around their 10% and 90% points. Its count includes its share of the bonds, so a formally empty shell has one too.", "Energies are from the valence-band top, and states are counted down to −12 eV. A shell may have gaps between its marks, so its centre is a mean and needn't be a level. Weight in a distant band can pull a mark far out, and the centre too.", "The shares of the highest filled and the lowest empty state are means over any states that are degenerate with them. Those within 0.3 eV can differ, since a flatter band nearby can outweigh that state.", "The rest of the states lies in shells that aren't named, such as most elements' outer s, or in no orbital, as between the atoms."], "caution": "Some of these results are doubtful; see the notes after them.", "structure": {"cell": {"a": 6.759, "b": 8.156, "c": 9.533, "alpha": 78.25, "beta": 68.61, "gamma": 82.96}, "sites": [["C", "2i", 0.0428, 0.1656, 0.0687], ["C", "2i", 0.0478, 0.4094, 0.1824], ["C", "2i", 0.0508, 0.456, 0.7478], ["C", "2i", 0.0623, 0.6931, 0.8632], ["C", "2i", 0.2116, 0.2004, 0.4773], ["C", "2i", 0.2522, 0.1588, 0.6276], ["C", "2i", 0.2708, 0.4148, 0.72], ["C", "2i", 0.2808, 0.6488, 0.8391], ["C", "2i", 0.3511, 0.864, 0.2532], ["C", "2i", 0.3819, 0.5139, 0.7686], ["C", "2i", 0.4016, 0.7556, 0.3877], ["H", "2i", 0.0407, 0.6181, 0.2861], ["H", "2i", 0.1036, 0.1439, 0.7246], ["H", "2i", 0.1192, 0.1045, 0.4683], ["H", "2i", 0.122, 0.3205, 0.4682], ["H", "2i", 0.2114, 0.1381, 0.0521], ["H", "2i", 0.216, 0.379, 0.1615], ["H", "2i", 0.1817, 0.8998, 0.2859], ["H", "2i", 0.2937, 0.8306, 0.9308], ["H", "2i", 0.3425, 0.0384, 0.6353], ["H", "2i", 0.3599, 0.2079, 0.3793], ["H", "2i", 0.3183, 0.639, 0.4267], ["H", "2i", 0.3466, 0.8203, 0.4862], ["H", "2i", 0.396, 0.7975, 0.1567], ["H", "2i", 0.4367, 0.9793, 0.2155], ["H", "2i", 0.4529, 0.5151, 0.2438], ["O", "2i", 0.3935, 0.7372, 0.8858], ["N", "2i", 0.0587, 0.9321, 0.9716], ["N", "2i", 0.3716, 0.2835, 0.6481]], "relaxed_in": "r²SCAN+rVV10", "starting_structure": "a measured one from the Crystallography Open Database"}, "values": {"filled_shells": {"C 2p": {"electrons_per_atom": 2.8, "centre_eV": -5.79, "lower_mark_eV": -9.5, "upper_mark_eV": -2.3}, "H 1s": {"electrons_per_atom": 0.6, "centre_eV": -6.06, "lower_mark_eV": -10.0, "upper_mark_eV": -3.9}, "O 2p": {"electrons_per_atom": 4.6, "centre_eV": -5.62, "lower_mark_eV": -10.1, "upper_mark_eV": -1.9}, "N 2p": {"electrons_per_atom": 3.2, "centre_eV": -5.01, "lower_mark_eV": -9.2, "upper_mark_eV": -0.7}}, "shares_within_0.3_eV_of_the_valence_band_top_percent": {"C 2p": 53, "N 2p": 41, "H 1s": 3, "O 2p": 1, "the rest": 2}, "shares_within_0.3_eV_of_the_conduction_band_bottom_percent": {"C 2p": 73, "N 2p": 20, "O 2p": 3, "H 1s": 1, "the rest": 3}, "shares_of_the_highest_filled_state_percent": {"C 2p": 52, "N 2p": 43, "H 1s": 2, "O 2p": 1, "the rest": 2}, "shares_of_the_lowest_empty_state_percent": {"C 2p": 73, "N 2p": 20, "O 2p": 3, "H 1s": 1, "the rest": 3}}, "ground_state": {"method": "r²SCAN+rVV10", "program": "our DFT code", "energy_above_hull_meV_per_atom": 157, "magnetic_order": "none"}, "notes_on_the_results": {"notes": ["What a shell has below the lowest energy that is counted, as in the 2s bands of N, O and F, is left out, so its count can be short. That limit may run through a band here, so the marks and centres of O 2p may depend on it.", "The remaining notes are on the crystal's structure and ground state.", "Its volume ends 6% smaller than in the measured structure from which it began. The calculation leaves out thermal and zero-point expansion.", "In our tests on crystals of molecules, so narrow a gap in r²SCAN+rVV10 was typically 25 to 40% narrower than HSE06's, which may itself be too narrow."]}, "run_times": {"this_property": ["Our DFT code, r²SCAN+rVV10 single point with density of states (58 atoms, 48 k-points, 441-point k-mesh for the density of states): 3.0 min on 16 vCPUs (Intel Xeon)."]}}